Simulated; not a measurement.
{"formula": "Si2Te2I", "space_group": "P-1", "property": "band gap", "method": {"name": "HSE06, without phonons or spin–orbit coupling, but for the values that name the coupling", "program": "dft", "known_error": "In our tests on 150 semiconductors to which it gave 1 to 4 eV, HSE06 missed the measured gap by 0.3 eV on average, and was up to about 1 eV too narrow in ionic ones."}, "notes": ["HSE06's band edges were sought on its k-mesh, at points where the ground state's bands lie at or near their edges, and where its own levels pointed to a narrower gap. So a place that symmetry doesn't fix is usually taken from those bands, and is only rough.", "The change that spin–orbit coupling makes to the gap is from HSE06 made self-consistent with it.", "In our tests on 16 gaps under 4 eV, HSE06 with the coupling was 0.2 eV narrower than measured on average, and it can be 1 eV narrower in an ionic crystal.", "Coordinates of k are in the reciprocal axes of the conventional cell."], "structure": {"cell": {"a": 6.863, "b": 7.451, "c": 7.976, "alpha": 103.97, "beta": 89.78, "gamma": 115.48}, "sites": [["Si", "2i", 0.0275, 0.226, 0.0437], ["Si", "2i", 0.3429, 0.5212, 0.038], ["Te", "2i", 0.0918, 0.0396, 0.2464], ["Te", "2i", 0.2618, 0.6816, 0.8222], ["I", "2i", 0.4273, 0.7249, 0.3459]], "relaxed_in": "r²SCAN+rVV10", "starting_structure": "a calculated one from the Alexandria database"}, "values": {"band_gap_eV": 1.94, "gap_type": "indirect", "valence_top_at": "zone-boundary point k = (0, 0.5, 0)", "conduction_bottom_at": "near k = (−0.48, 0.47, 0.09)", "least_direct_gap_eV": 2.36, "least_direct_gap_at": "near k = (0.03, 0.31, −0.11)", "band_gap_with_spin_orbit_eV": 1.87, "least_direct_gap_with_spin_orbit_eV": 2.28}, "ground_state": {"method": "r²SCAN+rVV10", "program": "dft", "energy_above_hull_meV_per_atom": 37, "band_gap_eV": 1.49, "band_gap_with_spin_orbit_eV": 1.43, "magnetic_order": "none"}, "run_times": {"this_property": ["HSE06 single point with band energies (10 atoms, 48 k-points, bands at 7 k-points): 17 s on 32 vCPUs (Intel Xeon).", "HSE06 single point with band energies (10 atoms, 18 k-points, bands at 3 k-points): 25 s on 16 vCPUs (Intel Xeon).", "HSE06+SOC single point with band energies (10 atoms, 18 k-points, bands at 3 k-points): 2.6 min on 16 vCPUs (Intel Xeon).", "Together these used 57 vCPU-minutes."]}}